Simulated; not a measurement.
{"material": "amorphous SiO₂/largely crystalline HfO₂ with an oxide layer of 50% Y and 50% Zr", "family": "dipole layers between amorphous silica and largely crystalline hafnia", "design": {"dopant": "Y", "codopant": "Zr", "share": 50}, "added_cations_1e14_per_cm2": {"Y": 3.63, "Zr": 3.63}, "method": "Learned potentials made this structure. NEP89 quenched the two films, and PET-MAD relaxed them, and then, with every mass set to 25 u, melted the middle of the stack at 5000 K, held it at 3200 K for 4.5 ps, cooled it to 1400 K in 9 ps and then to 100 K, and relaxed it. r²SCAN at 500 eV (PAW, Γ point, dipole correction) then relaxed it for up to 12 steps, towards 0.12 eV/Å. Atoms tagged 0 stayed where the potentials put them, and those tagged 2 moved as one body. The undoped stacks' and crystalline oxides' values were calculated beforehand in the DFT code, with the same PAW files. A threshold shift is the vacuum step of a blank, which is the same stack with a layer of HfO₂, less this stack's.", "check_against_measurements": "This method missed its check: for six elements, differences between mean shifts were 0.32 V off, where 0.25 was allowed and predicting no change gives 0.44. That supports a large change's direction, and not its size. The other quantities are unchecked. Measured with Y alone, in other stacks: −0.14 V for 0.1 nm of its oxide, and −0.22 V for 0.7 nm (Zheng et al., IEEE Transactions on Electron Devices, 2022). No measured shift was compared for Zr.", "limits": "There is no silicon channel, gate metal or fixed charge, and the layer was put at the interface by hand. The potentials have no explicit long-range electrostatics. PET-MAD's energies favour large dipoles more than r²SCAN's do, so it probably exaggerates differences between layers. The slab's free faces can set its gap. The melt's height is fixed by an assumed volume for each oxide, which the added thickness mostly repeats.", "note": "This is one small glass. Its step scatters from glass to glass by 0.6 to 1.2 V, depending on the layer, so only the mean of many is a prediction. A state's shares are as the DFT code divides it among the atoms, and another division would give other shares.", "zero_of_the_shifts": "The blank only adds HfO₂ to HfO₂, which should shift nothing, yet its vacuum step lies 0.26 ± 0.05 V from that of the stack with no layer, for an unknown cause. So the zero of these shifts is unsure by about that much, and those from the blank were mostly more negative than the measured ones.", "threshold_shift_of_all_cells_V": {"mean": -0.286, "standard_error": 0.068, "cells": 128, "mean_from_the_stack_with_no_layer": -0.021}, "r2SCAN": {"vacuum_step_hafnia_less_silica_eV": -0.945, "slab_gap_eV": 3.863, "highest_filled_state_shares": {"O": 0.95, "Si": 0.0, "Hf": 0.05, "Y": 0.0, "Zr": 0.0}, "lowest_empty_state_shares": {"O": 0.36, "Si": 0.01, "Hf": 0.13, "Y": 0.02, "Zr": 0.48}, "threshold_shift_V": -0.473, "largest_force_left_eV_per_angstrom": 0.066, "dopants": {"Y": {"effective_coordination_number": 5.75, "oxygen_bond_angstrom": 2.289, "share_of_its_oxygens_on_Si": 0.63, "share_of_its_oxygens_on_Hf": 0.37}, "Zr": {"effective_coordination_number": 5.1, "oxygen_bond_angstrom": 2.073, "share_of_its_oxygens_on_Si": 0.5, "share_of_its_oxygens_on_Hf": 0.4}}, "Si_O_Si_bridges": 37, "oxygens_on_one_Si": 23, "O_O_bonds": 0}, "structure_from_the_learned_potentials": {"cell_angstrom": [10.5, 10.5, 29.0], "elements": "O O O O O O Si O O O O O Si Si O O Si O O Si O O Si Si O O O Si O Si Si O O O O O Si O O O Si O O Si Si Si O Si Si Si Si Si O O Si Si O O O O O Si O O Si O O O O O O O Hf O Hf Hf O Hf Hf Hf O Hf O O O O O O O Hf Hf O Hf Hf O O O O Hf O O O Hf O O O O Hf O O O O O Hf O O O Hf Hf Hf O Hf O O O Hf Hf O O O O O O O O O O Hf Hf O O O Hf O O O Y Zr Zr Zr Y Y O O O O O O O O O Zr Y O O O", "tags": "1101110100001111010000111111010101100110101000101111100111111001100000012111212122221221212121112122112121121112211121111222212211221222212111221111111111111111111111", "positions_angstrom": [[8.446, 0.852, 11.324], [2.57, 10.23, 12.932], [5.738, 10.232, 6.16], [8.868, 6.489, 16.453], [1.896, 5.503, 11.381], [4.177, 1.993, 10.577], [6.43, 6.566, 7.388], [4.201, 3.852, 12.19], [1.25, 0.537, 7.273], [0.655, 1.933, 5.153], [3.642, 8.702, 6.598], [6.142, 5.999, 8.91], [8.628, 0.653, 19.033], [4.686, 6.057, 9.624], [10.046, 1.304, 8.917], [5.326, 8.469, 12.072], [0.728, 7.141, 7.789], [1.981, 2.145, 9.476], [9.621, 7.134, 5.243], [8.644, 1.46, 8.128], [10.139, 5.967, 7.547], [3.02, 0.403, 5.48], [9.279, 7.703, 15.508], [9.633, 0.068, 12.142], [5.572, 6.511, 13.757], [5.958, 0.414, 10.054], [10.164, 6.796, 11.606], [5.647, 5.438, 15.026], [0.461, 9.756, 5.048], [5.974, 7.036, 12.176], [0.999, 1.764, 8.31], [3.738, 4.766, 9.448], [2.16, 6.698, 7.137], [0.976, 7.219, 9.39], [6.568, 2.704, 11.363], [4.944, 6.432, 6.674], [1.363, 0.512, 5.657], [7.688, 2.253, 9.155], [9.187, 7.133, 14.003], [7.773, 0.113, 7.902], [4.352, 0.559, 9.669], [8.379, 9.39, 5.731], [8.53, 1.687, 17.664], [7.14, 9.61, 6.788], [4.124, 10.233, 6.538], [3.674, 7.267, 7.309], [5.153, 1.49, 13.129], [10.28, 2.947, 6.138], [1.143, 6.885, 10.958], [8.981, 7.486, 12.449], [2.031, 9.812, 11.446], [7.187, 1.481, 10.492], [3.692, 1.508, 15.311], [0.056, 8.493, 7.194], [9.87, 8.713, 5.741], [5.076, 2.525, 11.93], [9.025, 9.077, 12.276], [1.983, 8.164, 11.59], [1.799, 2.946, 12.513], [9.633, 3.657, 16.012], [0.543, 10.442, 11.26], [9.252, 5.818, 6.191], [8.962, 2.128, 6.676], [5.081, 6.125, 11.189], [0.634, 3.848, 16.51], [9.746, 4.379, 5.547], [3.961, 7.389, 8.904], [6.796, 8.162, 7.452], [7.65, 5.815, 6.596], [4.055, 0.388, 8.031], [0.745, 3.134, 7.453], [3.181, 10.137, 10.343], [5.15, 6.779, 22.422], [8.536, 7.162, 20.23], [5.011, 0.598, 18.608], [8.612, 6.233, 18.38], [5.15, 2.895, 23.895], [6.909, 8.725, 19.934], [3.4, 4.191, 23.525], [1.642, 0.657, 18.255], [1.65, 2.896, 23.898], [6.901, 9.442, 23.523], [10.4, 0.413, 22.137], [6.9, 2.942, 21.941], [7.185, 4.792, 18.054], [5.153, 8.148, 23.893], [5.15, 0.088, 23.947], [3.31, 9.97, 18.199], [3.398, 2.941, 21.941], [1.438, 5.822, 18.829], [3.4, 9.442, 23.523], [9.001, 1.803, 20.167], [6.898, 4.192, 23.525], [0.094, 3.113, 19.863], [3.763, 8.426, 15.78], [1.07, 0.689, 16.268], [3.4, 0.414, 22.134], [5.042, 7.062, 20.098], [8.648, 6.778, 22.423], [10.404, 8.192, 21.937], [2.898, 7.18, 18.105], [9.983, 4.87, 19.048], [10.4, 9.439, 23.524], [1.563, 1.729, 20.133], [3.401, 5.664, 22.136], [5.034, 9.553, 19.947], [4.918, 1.728, 20.265], [1.65, 6.778, 22.421], [1.67, 7.117, 20.36], [1.583, 9.633, 19.824], [1.813, 4.338, 20.118], [8.651, 8.147, 23.894], [8.65, 0.088, 23.952], [5.357, 5.712, 18.581], [6.902, 4.47, 15.078], [8.175, 8.906, 15.787], [10.401, 2.939, 21.943], [7.674, 3.225, 16.487], [10.372, 8.651, 19.905], [3.628, 3.285, 19.879], [10.049, 10.396, 18.372], [5.151, 1.528, 22.423], [3.401, 8.191, 21.939], [1.65, 5.337, 23.948], [5.15, 5.338, 23.95], [3.768, 3.126, 16.487], [1.65, 1.528, 22.425], [8.652, 2.897, 23.898], [5.662, 2.527, 16.811], [3.386, 1.978, 18.181], [8.646, 5.338, 23.951], [6.899, 5.664, 22.136], [0.878, 2.925, 17.863], [6.904, 8.192, 21.938], [1.65, 8.146, 23.892], [6.903, 0.416, 22.135], [1.651, 0.087, 23.951], [3.299, 8.456, 19.73], [10.399, 4.192, 23.527], [7.597, 1.604, 15.198], [5.171, 4.437, 20.027], [8.702, 9.742, 20.225], [8.652, 1.529, 22.426], [10.398, 5.664, 22.137], [3.641, 4.603, 18.015], [10.488, 7.34, 18.411], [1.709, 1.381, 14.145], [5.686, 0.944, 14.993], [2.654, 3.578, 10.67], [5.976, 8.478, 16.142], [2.589, 4.723, 13.545], [3.827, 8.513, 13.551], [7.043, 0.131, 18.938], [4.273, 4.534, 15.031], [1.154, 5.426, 16.768], [2.373, 6.776, 14.289], [6.86, 7.638, 18.204], [1.789, 3.42, 15.392], [5.684, 10.273, 16.836], [5.523, 6.382, 16.366], [7.561, 6.882, 11.968], [2.067, 7.432, 16.119], [9.396, 0.344, 15.947], [5.756, 9.494, 14.447], [10.065, 0.617, 13.628], [0.269, 8.362, 15.761]]}, "structure_after_r2SCAN": {"cell_angstrom": [10.5, 10.5, 29.0], "elements": "O O O O O O Si O O O O O Si Si O O Si O O Si O O Si Si O O O Si O Si Si O O O O O Si O O O Si O O Si Si Si O Si Si Si Si Si O O Si Si O O O O O Si O O Si O O O O O O O Hf O Hf Hf O Hf Hf Hf O Hf O O O O O O O Hf Hf O Hf Hf O O O O Hf O O O Hf O O O O Hf O O O O O Hf O O O Hf Hf Hf O Hf O O O Hf Hf O O O O O O O O O O Hf Hf O O O Hf O O O Y Zr Zr Zr Y Y O O O O O O O O O Zr Y O O O", "tags": "1101110100001111010000111111010101100110101000101111100111111001100000012111212122221221212121112122112121121112211121111222212211221222212111221111111111111111111111", "positions_angstrom": [[8.339, 1.048, 11.297], [2.419, 10.45, 12.896], [5.738, 10.232, 6.16], [8.561, 6.831, 16.386], [1.817, 5.669, 11.333], [4.096, 2.117, 10.516], [6.43, 6.566, 7.388], [4.052, 3.977, 12.132], [1.25, 0.537, 7.273], [0.655, 1.933, 5.153], [3.642, 8.702, 6.598], [6.142, 5.999, 8.91], [8.298, 1.103, 18.972], [4.679, 6.071, 9.619], [10.041, 1.306, 8.91], [5.217, 8.661, 11.916], [0.728, 7.141, 7.789], [1.941, 2.162, 9.49], [9.621, 7.134, 5.243], [8.644, 1.46, 8.128], [10.139, 5.967, 7.547], [3.02, 0.403, 5.48], [9.082, 8.006, 15.433], [9.501, 0.242, 12.103], [5.421, 6.828, 13.687], [5.892, 0.556, 10.038], [10.073, 6.978, 11.574], [5.423, 5.764, 14.951], [0.461, 9.756, 5.048], [5.875, 7.243, 12.092], [0.999, 1.764, 8.31], [3.709, 4.802, 9.43], [2.16, 6.698, 7.137], [0.938, 7.318, 9.37], [6.462, 2.911, 11.241], [4.944, 6.432, 6.674], [1.363, 0.512, 5.657], [7.671, 2.324, 9.081], [9.051, 7.35, 13.957], [7.773, 0.113, 7.902], [4.287, 0.658, 9.659], [8.379, 9.39, 5.731], [8.268, 2.135, 17.613], [7.14, 9.61, 6.788], [4.124, 10.233, 6.538], [3.674, 7.267, 7.309], [5.082, 1.661, 13.026], [10.28, 2.947, 6.138], [1.06, 7.05, 10.946], [8.871, 7.668, 12.395], [1.901, 9.997, 11.417], [7.1, 1.649, 10.438], [3.486, 1.853, 15.17], [0.056, 8.493, 7.194], [9.87, 8.713, 5.741], [4.984, 2.696, 11.84], [8.892, 9.255, 12.206], [1.874, 8.348, 11.566], [1.629, 3.14, 12.439], [9.364, 4.021, 15.9], [0.413, 10.604, 11.227], [9.252, 5.818, 6.191], [8.962, 2.128, 6.676], [5.026, 6.222, 11.181], [0.36, 4.21, 16.419], [9.746, 4.379, 5.547], [3.961, 7.389, 8.904], [6.796, 8.162, 7.452], [7.65, 5.815, 6.596], [4.055, 0.388, 8.031], [0.745, 3.134, 7.453], [3.085, 10.272, 10.332], [4.785, 7.33, 22.316], [8.169, 7.654, 20.14], [4.695, 1.062, 18.472], [8.228, 6.671, 18.309], [4.784, 3.446, 23.789], [6.548, 9.203, 19.828], [3.035, 4.742, 23.419], [1.325, 1.096, 18.173], [1.285, 3.447, 23.791], [6.536, 9.994, 23.416], [10.035, 0.964, 22.03], [6.535, 3.493, 21.834], [6.833, 5.187, 17.99], [4.787, 8.699, 23.787], [4.785, 0.639, 23.841], [2.995, 10.399, 18.077], [3.033, 3.492, 21.834], [0.993, 6.347, 18.752], [3.035, 9.993, 23.416], [8.649, 2.277, 20.087], [6.533, 4.743, 23.419], [-0.259, 3.576, 19.757], [3.561, 8.742, 15.661], [0.788, 1.051, 16.193], [3.035, 0.965, 22.027], [4.719, 7.584, 19.984], [8.283, 7.329, 22.317], [10.038, 8.743, 21.83], [2.582, 7.558, 18.03], [9.601, 5.307, 18.945], [10.035, 9.99, 23.418], [1.246, 2.234, 20.053], [3.036, 6.215, 22.03], [4.697, 10.058, 19.855], [4.556, 2.22, 20.125], [1.284, 7.329, 22.314], [1.289, 7.649, 20.254], [1.249, 10.118, 19.711], [1.454, 4.837, 19.956], [8.285, 8.698, 23.788], [8.284, 0.64, 23.846], [5.018, 6.129, 18.519], [6.667, 4.791, 15.005], [7.998, 9.234, 15.665], [10.036, 3.49, 21.837], [7.416, 3.599, 16.449], [10.018, 9.154, 19.803], [3.257, 3.746, 19.753], [9.703, 10.817, 18.302], [4.786, 2.08, 22.316], [3.036, 8.742, 21.832], [1.285, 5.888, 23.842], [4.784, 5.889, 23.843], [3.533, 3.468, 16.374], [1.285, 2.079, 22.318], [8.286, 3.448, 23.792], [5.398, 2.799, 16.779], [3.028, 2.391, 18.049], [8.281, 5.889, 23.845], [6.534, 6.215, 22.029], [0.529, 3.289, 17.783], [6.538, 8.744, 21.831], [1.284, 8.697, 23.786], [6.537, 0.967, 22.029], [1.286, 0.638, 23.844], [2.978, 8.935, 19.616], [10.034, 4.743, 23.421], [7.353, 1.946, 15.166], [4.746, 4.962, 20.023], [8.341, 10.235, 20.161], [8.287, 2.08, 22.32], [10.033, 6.215, 22.031], [3.473, 4.942, 17.844], [10.069, 7.81, 18.327], [1.509, 1.612, 14.092], [5.473, 1.229, 14.943], [2.535, 3.681, 10.633], [5.776, 8.785, 16.063], [2.394, 4.95, 13.451], [3.731, 8.746, 13.43], [6.715, 0.603, 18.818], [4.07, 4.843, 14.917], [0.882, 5.778, 16.708], [2.227, 7.017, 14.172], [6.54, 8.07, 18.094], [1.539, 3.749, 15.33], [5.395, 10.559, 16.76], [5.253, 6.714, 16.271], [7.46, 7.058, 11.903], [1.9, 7.717, 15.976], [9.128, 0.705, 15.876], [5.592, 9.782, 14.354], [9.89, 0.824, 13.579], [0.088, 8.622, 15.676]]}, "run_times": ["melt and quench of 2 cells with the learned potential PET-MAD, 64 runs (166 atoms): 2,063 to 6,118 s each on 4 vCPUs (AMD EPYC, Intel Xeon).", "r²SCAN relaxation, 128 runs (166 atoms): 125 to 1,102 s each on 16 vCPUs (AMD EPYC, Intel Xeon).", "HSE06 single point, 4 runs (166 atoms): 423 to 1,475 s each on 16 vCPUs (AMD EPYC, Intel Xeon)."]}